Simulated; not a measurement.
{"formula": "Zn7Ga", "space_group": "Fm-3m", "property": "relaxed structure and formation energy", "method": {"name": "r²SCAN", "program": "dft", "known_error": "On alloys and other crystals with few anions or none in our tests, it missed measured formation enthalpies by 0.05 eV per atom and volumes by 1.5% on average. Its competing phases and elements may have used any of our builds. Put on one zero, their energies agreed within 0.13 meV per atom in nine of ten, but about one magnetic run in fifty ended in another state."}, "notes": ["A learned potential took the relaxation's first steps, and DFT finished it. No distortion of lower symmetry was looked for, except any that an order of spins or orbitals brings, so the crystal may be unstable against one.", "The hull is built from a list of measured and predicted phases of these elements, in the same method. Most of those were relaxed by a learned potential and then loosely by DFT, which in a few left the potential's cell as it was.", "The states at the Fermi level are averaged over about 0.1 eV.", "A label such as Zn1 counts that element's sites, in the structure's order.", "The formation energy is relative to hcp Zn and α-Ga."], "values": {"formation_energy_eV_per_atom": 0.049, "energy_above_hull_meV_per_atom": 49, "cohesive_energy_eV_per_atom": 1.59, "band_gap_eV": 0.0, "states_at_fermi_level_per_eV_per_atom": 0.31, "unenhanced_sommerfeld_coefficient_mJ_per_K2_per_mol_of_atoms": 0.73, "density_g_per_cm3": 7.44, "volume_Å3_per_atom": 14.71, "magnetic_order": "none", "dimensions_of_bonding": 3, "is_polar": false, "nearest_neighbours_Å": {"Zn–Ga": 2.75, "Zn–Zn": 2.75}, "neighbours": {"Zn1": "12 Zn at 2.75 Å [cuboctahedron]", "Zn2": "10 Zn at 2.75 Å and 2 Ga at 2.75 Å [cuboctahedron]", "Ga": "12 Zn at 2.75 Å [cuboctahedron]"}, "lowest_mixture_of_other_formulas": [{"formula": "Zn", "share_of_atoms": 0.875}, {"formula": "Ga", "share_of_atoms": 0.125}], "energy_above_that_mixture_meV_per_atom": 49}, "structure": {"cell": {"a": 7.78}, "sites": [["Zn", "4a", 0, 0, 0], ["Zn", "24d", 0, 0.25, 0.25], ["Ga", "4b", 0.5, 0.5, 0.5]], "relaxed_in": "r²SCAN", "before_relaxation": {"source": "a calculated one from the Alexandria database", "space_group": "Fm-3m", "cell": {"a": 7.919}, "sites": [["Zn", "4a", 0, 0, 0], ["Zn", "24d", 0, 0.25, 0.25], ["Ga", "4b", 0.5, 0.5, 0.5]]}}, "notes_on_the_results": {"notes": ["Another structure of this formula, one from Alexandria in space group I4/mmm, lies 2 meV per atom below the crystal, which counts as a tie, and has nearly the same volume.", "No lower state came from starting with parallel spins."]}, "run_times": {"relaxation_and_ground_state": ["The learned potential PET-MAD, first guess at the structure, which DFT may not use (8 atoms): 12 s on 4 vCPUs (AMD EPYC).", "r²SCAN single point, 5 runs (8 atoms): from 4 s (7×7×7 k-mesh, light settings) to 9 s (7×7×7 k-mesh, spin-polarised, light settings) on 4 vCPUs (Intel Xeon), summing to 35 s.", "r²SCAN relaxation (8 atoms, 7×7×7 k-mesh, 4 steps): 10 s on 4 vCPUs (Intel Xeon).", "r²SCAN single point with band energies (8 atoms, 7×7×7 k-mesh, bands at 72 k-points): 16 s on 4 vCPUs (Intel Xeon).", "Together these used 4.9 vCPU-minutes."]}}